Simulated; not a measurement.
{"series": "Cl atoms in place of O in amorphous In–Ga–Zn oxides with In:Ga = 5:1", "what_changes": "Zn's share of the cations, and the rate of cooling where the members' names differ in it", "about": "These values are gathered from the members' own records, and the series may have further members that aren't given here. A pair of members is compared in the methods that have both. The methods disagree on it if two put it in opposite orders, each by more than any stated margin, and it's otherwise too close to tell if one is within that margin. Signs are counted likewise. A percentage is null where the mean size is within the margin. Agreement between methods doesn't show that they're right.", "quantities": [{"quantity": "the mean over sites of the barrier of the lowest hop found at charge +1 (Cl moves to another place), in eV", "methods_and_checks": ["Plane-wave PAW DFT in our DFT code, in periodic amorphous cells of about 72 metal atoms that a learned potential quenched and r²SCAN relaxed. r²SCAN found the structures, and the hybrids are single points there. DD-PBE0 has 1/ε∞ of exact exchange, and HISS is a double range-separated hybrid. Each site is an O that was chosen at random, apart from its cell's others. \"HSE06, relaxed\" is no single point, but has each structure converged again in HSE06. At each charge DFT relaxed starting structures about the site. Where a first round of those gave a form of the wanted sort, with an even number of electrons, a learned potential proposed more. The lowest form of that sort was taken, which needn't be the lowest in the cell. Where hops were searched, it then settled, step by step, into any lower minimum that it reaches with its charge kept, either over less than 0.2 eV or, if that minimum is no hop away, by a way no higher than its lowest hop. The film wasn't annealed about it. At +1 it's the ion Cl⁻ at the chosen O's site, or within 2.5 Å of it. At −1, r²SCAN searched for a form that traps two further electrons on metals, of which one lies within 4.2 Å of that site or of the ion. Where there is none, or the level (+1/−1) lies over the conduction edge, it's a shallow donor as far as this search shows, and any such trap is at most metastable. Its starts had the ion at or beside its site, so that form and level are for an ion that has had no time to diffuse away. Parting into a neutral vacancy and a distant ion is often lower, and is estimated apart, where both were calculated. That adds the vacancy's formation energy to that of the added ion that is its cell's lowest in r²SCAN, with no interaction or barrier. Charge 0 wasn't searched, since all three traps of one electron that we tested gave it to the band in a larger cell. A hop moves the defect by over 1.5 Å, or changes which anions are bonded to each other. It keeps its charge all the way, and in r²SCAN has a barrier back of at least 0.15 eV. Ways on which the charge leaves for a band weren't aimed at, and don't count. A move of under 2.5 Å counts only if the ion both loses a metal and gains one. Changing places with an O was hardly searched. A hop may only cross the void that it's in, and leaving that can take several times as much, so the lowest doesn't show how mobile it is. Its hops were aimed at places between the film's atoms. Most leave its own site vacant, though an O may move in. Those by way of a second vacancy, which may be far lower, weren't searched. A hop's barrier is r²SCAN's highest saddle over the start, with no zero-point energy or correction for images. Where it has several, those within 0.1 eV of that one were tested too, and some lower ones, as where its prefactor is large. Its rate adds the waiting time over any of them that lengthens the wait by a quarter or more in some method. An untested one may still be the slowest. A rate is along that one way, and counts no time in any minimum but the start. A hop's end may fall further. A single hop may be undone, so these aren't the activation energies of diffusion. A hop is a site's lowest of its sort in r²SCAN, even where the defect would sooner ionise. A site has no value where none of that sort was converged, and may have none where its search suggests a lower one, so those that have one needn't be typical. Nor has it one in a method in which the hop is shallow, with a filled level at its start or a counted saddle over the conduction edge or within 0.3 eV of it. Of a site's hops that end with the same sort of bonds among anions, only the lowest counts, and none does where a lower way was left unjoined. Two sites that lead to one form and hop count once. The methods share their sites, so they can agree on a difference that is only the sites' scatter. At 14 sites of seven such defects in two compositions, r²SCAN's search was repeated with about twice the starts and paths. Two, of F and Cl in an O's place, found lower starts and hadn't ended. Of the others' 14 lowest barriers, eight stayed within 0.05 eV, and six fell, by 3 to 23%, so a lower hop is often missed. Converged again in cells four times as large, in r²SCAN at the lower cutoff, 13 barriers moved by 0.06 eV (root mean square; 4% of their mean), and one of them by about 20%. Another, which moves 26 atoms, didn't converge there. At the same structures, 94 r²SCAN barriers, none of them O₂'s, differed in VASP by 0.05 eV (root mean square; 4% of their mean), and the oxide ion's by 9%. Against the RPA at the same structures, 131 barriers of F, Cl, N₂ and the oxide ion differed by 8% in r²SCAN, 4% in HSE06, 5% in DD-PBE0 and 14% in HISS (root mean squares, over their mean of 1.3 eV). These defects' prefactors weren't tested, and nor was the harmonic approximation. We know of no measured barrier or rate that is surely this defect's, so these values are unchecked."], "members": [{"member": "In:Ga:Zn = 5:1:3, cooled at 10 K/ps", "note": "Over 6 of 6 sites, with a standard error of about 0.29.", "r²SCAN": 1.26, "HSE06": 1.26, "DD-PBE0": 1.26, "HISS": 1.26, "HSE06, relaxed": 1.27}, {"member": "In:Ga:Zn = 5:1:6, cooled at 10 K/ps", "note": "Over 4 of 7 sites, with a standard error of about 0.26. Those that have it needn't be typical.", "r²SCAN": 1.31, "HSE06": 1.32, "DD-PBE0": 1.32, "HISS": 1.37, "HSE06, relaxed": 1.31}], "agreement": {"margin": 0.42, "all methods": {"on_each_member's_sign": {"agree": 2, "disagree": 0}, "on_each_pair's_order": {"agree": 0, "disagree": 0, "too_close_to_tell": 1}}, "HSE06 against r²SCAN": {"on_each_member's_sign": {"agree": 2, "disagree": 0}, "on_each_pair's_order": {"agree": 0, "disagree": 0, "too_close_to_tell": 1}, "mean_difference": 0.005, "mean_absolute_difference_as_percent_of_the_mean_size": 0.4, "mean_absolute_difference_in_changes_between_members_as_percent_of_their_mean_size": null}, "DD-PBE0 against r²SCAN": {"on_each_member's_sign": {"agree": 2, "disagree": 0}, "on_each_pair's_order": {"agree": 0, "disagree": 0, "too_close_to_tell": 1}, "mean_difference": 0.005, "mean_absolute_difference_as_percent_of_the_mean_size": 0.4, "mean_absolute_difference_in_changes_between_members_as_percent_of_their_mean_size": null}, "HISS against r²SCAN": {"on_each_member's_sign": {"agree": 2, "disagree": 0}, "on_each_pair's_order": {"agree": 0, "disagree": 0, "too_close_to_tell": 1}, "mean_difference": 0.03, "mean_absolute_difference_as_percent_of_the_mean_size": 2.3, "mean_absolute_difference_in_changes_between_members_as_percent_of_their_mean_size": null}, "HSE06, relaxed against r²SCAN": {"on_each_member's_sign": {"agree": 2, "disagree": 0}, "on_each_pair's_order": {"agree": 0, "disagree": 0, "too_close_to_tell": 1}, "mean_difference": 0.005, "mean_absolute_difference_as_percent_of_the_mean_size": 0.4, "mean_absolute_difference_in_changes_between_members_as_percent_of_their_mean_size": null}}}, {"quantity": "the mean over sites of the formation energy at charge +1, in eV", "methods_and_checks": ["Plane-wave PAW DFT in our DFT code, in periodic amorphous cells of about 72 metal atoms that a learned potential quenched and r²SCAN relaxed. r²SCAN found the structures, and the hybrids are single points there. DD-PBE0 has 1/ε∞ of exact exchange, and HISS is a double range-separated hybrid. Each site is an O that was chosen at random, apart from its cell's others. \"HSE06, relaxed\" is no single point, but has each structure converged again in HSE06. At each charge DFT relaxed starting structures about the site. Where a first round of those gave a form of the wanted sort, with an even number of electrons, a learned potential proposed more. The lowest form of that sort was taken, which needn't be the lowest in the cell. Where hops were searched, it then settled, step by step, into any lower minimum that it reaches with its charge kept, either over less than 0.2 eV or, if that minimum is no hop away, by a way no higher than its lowest hop. The film wasn't annealed about it. At +1 it's the ion Cl⁻ at the chosen O's site, or within 2.5 Å of it. At −1, r²SCAN searched for a form that traps two further electrons on metals, of which one lies within 4.2 Å of that site or of the ion. Where there is none, or the level (+1/−1) lies over the conduction edge, it's a shallow donor as far as this search shows, and any such trap is at most metastable. Its starts had the ion at or beside its site, so that form and level are for an ion that has had no time to diffuse away. Parting into a neutral vacancy and a distant ion is often lower, and is estimated apart, where both were calculated. That adds the vacancy's formation energy to that of the added ion that is its cell's lowest in r²SCAN, with no interaction or barrier. Charge 0 wasn't searched, since all three traps of one electron that we tested gave it to the band in a larger cell. A formation energy has the Fermi level at the same method's conduction edge, counts Cl from ½Cl₂ and O from ½O₂ at rest, and has Kumagai and Oba's correction for a charge's images. A level (q/q′) is the Fermi level at which those charges' lowest forms tie. Unless they say otherwise, levels are counted from the same method's conduction edge in the perfect cell, with its atoms at rest, so a positive one is in the band. The valence edge is that cell's highest filled level, and a level under it means that the holes would rather be in the band. Two charges' forms may lie at different places, and what is calculated from both then includes the energy of that move. A site that has no such form, as one that traps nothing, has no value. Two sites that lead to one form count once. The methods share their sites, so they can agree on a difference that is only the sites' scatter. At 30 sites of ten such defects in three compositions, r²SCAN's search was repeated with up to twice the starts and other random shakes. Of their 55 forms, 51 kept their energy within 0.05 eV. The other four differed by 0.3 to 0.5 eV (20 to 35% of r²SCAN's mean gap), two each way, so a search can miss a lower form. The two that fell were among the five traps beside F or Cl, so the level (+1/−1) may well be too high, there by 0.15 eV. In cells four times as large, relaxed again in r²SCAN at the lower cutoff and with no new search, 55 formation energies moved by 0.13 eV, and 39 levels by 0.12 (root mean squares; both about 9% of that gap). Those of charged added O, of two holes and of two trapped electrons moved by up to 0.5. At the same structures, 16 r²SCAN levels differed in VASP by 0.04 eV, and 47 formation energies by 0.08 (root mean squares; 3 and 6% of that gap). At 15 sites this defect's formation energy at +1 was higher there, by 0.13 eV (9%) on average, for a reason that we haven't traced. From each method's conduction edge, 27 two-electron levels of added O, and of N, F or Cl in an O's place, lay on average 0.60 eV higher in r²SCAN than in the RPA with G₀W₀'s edge, and 0.42 higher in HSE06 (20 and 14% of G₀W₀'s gap). DD-PBE0's and HISS's differed from the RPA's by 2 and 4% of it (root mean squares). No energy or level of this defect in an amorphous film was compared with a measurement, so those and their trends with composition are unchecked. In crystals, the enthalpies of making ZnCl₂, GaCl₃ and InCl₃ from their metals' oxides and Cl₂, with O₂ given off, were compared with measured ones, at 298 K and with r²SCAN's harmonic modes. HSE06's were 0.06 eV off for each Cl (a root mean square; 25% of these small enthalpies), within our bar of 0.2 eV, r²SCAN's 28%, DD-PBE0's 24% and HISS's 9%. HSE06's changes between metals were off by 12% of the measured changes, within our bar of 50%. None has dispersion, which would lower these open crystals, so errors may cancel there. HSE06's gap of amorphous InGaZnO₄ is 21% under measured ones, and DD-PBE0's and HISS's are 8 to 9% over."], "members": [{"member": "In:Ga:Zn = 5:1:3, cooled at 10 K/ps", "note": "Over 6 of 6 sites, with a standard error of about 0.36. At 3 of the 6 sites r²SCAN found no trap for further electrons at the defect. Hops were searched at 6 sites, which lets a form settle lower.", "r²SCAN": 1.07, "HSE06": 1.31, "DD-PBE0": 1.62, "HISS": 1.71, "HSE06, relaxed": 1.35}, {"member": "In:Ga:Zn = 5:1:6, cooled at 10 K/ps", "note": "Over 7 of 7 sites, with a standard error of about 0.15. At 2 of the 7 sites r²SCAN found no trap for further electrons at the defect. Hops were searched at 7 sites, which lets a form settle lower.", "r²SCAN": 0.85, "HSE06": 1.16, "DD-PBE0": 1.48, "HISS": 1.59, "HSE06, relaxed": 1.2}], "agreement": {"margin": 0.5, "all methods": {"on_each_member's_sign": {"agree": 2, "disagree": 0}, "on_each_pair's_order": {"agree": 0, "disagree": 0, "too_close_to_tell": 1}}, "HSE06 against r²SCAN": {"on_each_member's_sign": {"agree": 2, "disagree": 0}, "on_each_pair's_order": {"agree": 0, "disagree": 0, "too_close_to_tell": 1}, "mean_difference": 0.275, "mean_absolute_difference_as_percent_of_the_mean_size": 28.6, "mean_absolute_difference_in_changes_between_members_as_percent_of_their_mean_size": null}, "DD-PBE0 against r²SCAN": {"on_each_member's_sign": {"agree": 2, "disagree": 0}, "on_each_pair's_order": {"agree": 0, "disagree": 0, "too_close_to_tell": 1}, "mean_difference": 0.59, "mean_absolute_difference_as_percent_of_the_mean_size": 61.5, "mean_absolute_difference_in_changes_between_members_as_percent_of_their_mean_size": null}, "HISS against r²SCAN": {"on_each_member's_sign": {"agree": 2, "disagree": 0}, "on_each_pair's_order": {"agree": 0, "disagree": 0, "too_close_to_tell": 1}, "mean_difference": 0.69, "mean_absolute_difference_as_percent_of_the_mean_size": 71.9, "mean_absolute_difference_in_changes_between_members_as_percent_of_their_mean_size": null}, "HSE06, relaxed against r²SCAN": {"on_each_member's_sign": {"agree": 2, "disagree": 0}, "on_each_pair's_order": {"agree": 0, "disagree": 0, "too_close_to_tell": 1}, "mean_difference": 0.315, "mean_absolute_difference_as_percent_of_the_mean_size": 32.8, "mean_absolute_difference_in_changes_between_members_as_percent_of_their_mean_size": null}}}, {"quantity": "the mean over sites of the Fermi level at which the ion at charge +1 would take two electrons and part into a neutral vacancy and a distant ion, from the conduction edge, in eV", "methods_and_checks": ["Plane-wave PAW DFT in our DFT code, in periodic amorphous cells of about 72 metal atoms that a learned potential quenched and r²SCAN relaxed. r²SCAN found the structures, and the hybrids are single points there. DD-PBE0 has 1/ε∞ of exact exchange, and HISS is a double range-separated hybrid. Each site is an O that was chosen at random, apart from its cell's others. \"HSE06, relaxed\" is no single point, but has each structure converged again in HSE06. At each charge DFT relaxed starting structures about the site. Where a first round of those gave a form of the wanted sort, with an even number of electrons, a learned potential proposed more. The lowest form of that sort was taken, which needn't be the lowest in the cell. Where hops were searched, it then settled, step by step, into any lower minimum that it reaches with its charge kept, either over less than 0.2 eV or, if that minimum is no hop away, by a way no higher than its lowest hop. The film wasn't annealed about it. At +1 it's the ion Cl⁻ at the chosen O's site, or within 2.5 Å of it. At −1, r²SCAN searched for a form that traps two further electrons on metals, of which one lies within 4.2 Å of that site or of the ion. Where there is none, or the level (+1/−1) lies over the conduction edge, it's a shallow donor as far as this search shows, and any such trap is at most metastable. Its starts had the ion at or beside its site, so that form and level are for an ion that has had no time to diffuse away. Parting into a neutral vacancy and a distant ion is often lower, and is estimated apart, where both were calculated. That adds the vacancy's formation energy to that of the added ion that is its cell's lowest in r²SCAN, with no interaction or barrier. Charge 0 wasn't searched, since all three traps of one electron that we tested gave it to the band in a larger cell. A formation energy has the Fermi level at the same method's conduction edge, counts Cl from ½Cl₂ and O from ½O₂ at rest, and has Kumagai and Oba's correction for a charge's images. A level (q/q′) is the Fermi level at which those charges' lowest forms tie. Unless they say otherwise, levels are counted from the same method's conduction edge in the perfect cell, with its atoms at rest, so a positive one is in the band. The valence edge is that cell's highest filled level, and a level under it means that the holes would rather be in the band. Two charges' forms may lie at different places, and what is calculated from both then includes the energy of that move. A site that has no such form, as one that traps nothing, has no value. Two sites that lead to one form count once. The methods share their sites, so they can agree on a difference that is only the sites' scatter. At 30 sites of ten such defects in three compositions, r²SCAN's search was repeated with up to twice the starts and other random shakes. Of their 55 forms, 51 kept their energy within 0.05 eV. The other four differed by 0.3 to 0.5 eV (20 to 35% of r²SCAN's mean gap), two each way, so a search can miss a lower form. The two that fell were among the five traps beside F or Cl, so the level (+1/−1) may well be too high, there by 0.15 eV. In cells four times as large, relaxed again in r²SCAN at the lower cutoff and with no new search, 55 formation energies moved by 0.13 eV, and 39 levels by 0.12 (root mean squares; both about 9% of that gap). Those of charged added O, of two holes and of two trapped electrons moved by up to 0.5. At the same structures, 16 r²SCAN levels differed in VASP by 0.04 eV, and 47 formation energies by 0.08 (root mean squares; 3 and 6% of that gap). At 15 sites this defect's formation energy at +1 was higher there, by 0.13 eV (9%) on average, for a reason that we haven't traced. From each method's conduction edge, 27 two-electron levels of added O, and of N, F or Cl in an O's place, lay on average 0.60 eV higher in r²SCAN than in the RPA with G₀W₀'s edge, and 0.42 higher in HSE06 (20 and 14% of G₀W₀'s gap). DD-PBE0's and HISS's differed from the RPA's by 2 and 4% of it (root mean squares). No energy or level of this defect in an amorphous film was compared with a measurement, so those and their trends with composition are unchecked. In crystals, the enthalpies of making ZnCl₂, GaCl₃ and InCl₃ from their metals' oxides and Cl₂, with O₂ given off, were compared with measured ones, at 298 K and with r²SCAN's harmonic modes. HSE06's were 0.06 eV off for each Cl (a root mean square; 25% of these small enthalpies), within our bar of 0.2 eV, r²SCAN's 28%, DD-PBE0's 24% and HISS's 9%. HSE06's changes between metals were off by 12% of the measured changes, within our bar of 50%. None has dispersion, which would lower these open crystals, so errors may cancel there. HSE06's gap of amorphous InGaZnO₄ is 21% under measured ones, and DD-PBE0's and HISS's are 8 to 9% over."], "members": [{"member": "In:Ga:Zn = 5:1:3, cooled at 10 K/ps", "note": "Over 4 of 6 sites, with a standard error of about 0.20. Those that have it needn't be typical. At 1 of the 4 the vacancy is shallow in r²SCAN. Hops were searched at 6 sites, which lets a form settle lower.", "r²SCAN": 0.76, "HSE06": 0.58, "DD-PBE0": 0.26, "HISS": 0.28}, {"member": "In:Ga:Zn = 5:1:6, cooled at 10 K/ps", "note": "Over 6 of 7 sites, with a standard error of about 0.13. At 2 of the 6 the vacancy is shallow in r²SCAN. Hops were searched at 7 sites, which lets a form settle lower.", "r²SCAN": 0.86, "HSE06": 0.67, "DD-PBE0": 0.35, "HISS": 0.39, "HSE06, relaxed": 0.63}], "agreement": {"margin": 0.29, "all methods": {"on_each_member's_sign": {"agree": 1, "disagree": 0, "too_close_to_tell": 1}, "on_each_pair's_order": {"agree": 0, "disagree": 0, "too_close_to_tell": 1}}, "HSE06 against r²SCAN": {"on_each_member's_sign": {"agree": 2, "disagree": 0}, "on_each_pair's_order": {"agree": 0, "disagree": 0, "too_close_to_tell": 1}, "mean_difference": -0.185, "mean_absolute_difference_as_percent_of_the_mean_size": 22.8, "mean_absolute_difference_in_changes_between_members_as_percent_of_their_mean_size": null}, "DD-PBE0 against r²SCAN": {"on_each_member's_sign": {"agree": 1, "disagree": 0, "too_close_to_tell": 1}, "on_each_pair's_order": {"agree": 0, "disagree": 0, "too_close_to_tell": 1}, "mean_difference": -0.505, "mean_absolute_difference_as_percent_of_the_mean_size": 62.3, "mean_absolute_difference_in_changes_between_members_as_percent_of_their_mean_size": null}, "HISS against r²SCAN": {"on_each_member's_sign": {"agree": 1, "disagree": 0, "too_close_to_tell": 1}, "on_each_pair's_order": {"agree": 0, "disagree": 0, "too_close_to_tell": 1}, "mean_difference": -0.475, "mean_absolute_difference_as_percent_of_the_mean_size": 58.6, "mean_absolute_difference_in_changes_between_members_as_percent_of_their_mean_size": null}}}, {"quantity": "the mean over sites of the energy of filling the same site's vacancy from ½Cl₂, from charge 0 to +1, with electrons at the conduction edge, in eV", "methods_and_checks": ["Plane-wave PAW DFT in our DFT code, in periodic amorphous cells of about 72 metal atoms that a learned potential quenched and r²SCAN relaxed. r²SCAN found the structures, and the hybrids are single points there. DD-PBE0 has 1/ε∞ of exact exchange, and HISS is a double range-separated hybrid. Each site is an O that was chosen at random, apart from its cell's others. \"HSE06, relaxed\" is no single point, but has each structure converged again in HSE06. At each charge DFT relaxed starting structures about the site. Where a first round of those gave a form of the wanted sort, with an even number of electrons, a learned potential proposed more. The lowest form of that sort was taken, which needn't be the lowest in the cell. Where hops were searched, it then settled, step by step, into any lower minimum that it reaches with its charge kept, either over less than 0.2 eV or, if that minimum is no hop away, by a way no higher than its lowest hop. The film wasn't annealed about it. At +1 it's the ion Cl⁻ at the chosen O's site, or within 2.5 Å of it. At −1, r²SCAN searched for a form that traps two further electrons on metals, of which one lies within 4.2 Å of that site or of the ion. Where there is none, or the level (+1/−1) lies over the conduction edge, it's a shallow donor as far as this search shows, and any such trap is at most metastable. Its starts had the ion at or beside its site, so that form and level are for an ion that has had no time to diffuse away. Parting into a neutral vacancy and a distant ion is often lower, and is estimated apart, where both were calculated. That adds the vacancy's formation energy to that of the added ion that is its cell's lowest in r²SCAN, with no interaction or barrier. Charge 0 wasn't searched, since all three traps of one electron that we tested gave it to the band in a larger cell. A formation energy has the Fermi level at the same method's conduction edge, counts Cl from ½Cl₂ and O from ½O₂ at rest, and has Kumagai and Oba's correction for a charge's images. A level (q/q′) is the Fermi level at which those charges' lowest forms tie. Unless they say otherwise, levels are counted from the same method's conduction edge in the perfect cell, with its atoms at rest, so a positive one is in the band. The valence edge is that cell's highest filled level, and a level under it means that the holes would rather be in the band. Two charges' forms may lie at different places, and what is calculated from both then includes the energy of that move. A site that has no such form, as one that traps nothing, has no value. Two sites that lead to one form count once. The methods share their sites, so they can agree on a difference that is only the sites' scatter. At 30 sites of ten such defects in three compositions, r²SCAN's search was repeated with up to twice the starts and other random shakes. Of their 55 forms, 51 kept their energy within 0.05 eV. The other four differed by 0.3 to 0.5 eV (20 to 35% of r²SCAN's mean gap), two each way, so a search can miss a lower form. The two that fell were among the five traps beside F or Cl, so the level (+1/−1) may well be too high, there by 0.15 eV. In cells four times as large, relaxed again in r²SCAN at the lower cutoff and with no new search, 55 formation energies moved by 0.13 eV, and 39 levels by 0.12 (root mean squares; both about 9% of that gap). Those of charged added O, of two holes and of two trapped electrons moved by up to 0.5. At the same structures, 16 r²SCAN levels differed in VASP by 0.04 eV, and 47 formation energies by 0.08 (root mean squares; 3 and 6% of that gap). At 15 sites this defect's formation energy at +1 was higher there, by 0.13 eV (9%) on average, for a reason that we haven't traced. From each method's conduction edge, 27 two-electron levels of added O, and of N, F or Cl in an O's place, lay on average 0.60 eV higher in r²SCAN than in the RPA with G₀W₀'s edge, and 0.42 higher in HSE06 (20 and 14% of G₀W₀'s gap). DD-PBE0's and HISS's differed from the RPA's by 2 and 4% of it (root mean squares). No energy or level of this defect in an amorphous film was compared with a measurement, so those and their trends with composition are unchecked. In crystals, the enthalpies of making ZnCl₂, GaCl₃ and InCl₃ from their metals' oxides and Cl₂, with O₂ given off, were compared with measured ones, at 298 K and with r²SCAN's harmonic modes. HSE06's were 0.06 eV off for each Cl (a root mean square; 25% of these small enthalpies), within our bar of 0.2 eV, r²SCAN's 28%, DD-PBE0's 24% and HISS's 9%. HSE06's changes between metals were off by 12% of the measured changes, within our bar of 50%. None has dispersion, which would lower these open crystals, so errors may cancel there. HSE06's gap of amorphous InGaZnO₄ is 21% under measured ones, and DD-PBE0's and HISS's are 8 to 9% over."], "members": [{"member": "In:Ga:Zn = 5:1:3, cooled at 10 K/ps", "note": "Over 4 of 6 sites, with a standard error of about 0.34. Those that have it needn't be typical. Hops were searched at 6 sites, which lets a form settle lower.", "r²SCAN": -2.02, "HSE06": -1.52, "DD-PBE0": -1.24, "HISS": -1.52, "HSE06, relaxed": -1.48}, {"member": "In:Ga:Zn = 5:1:6, cooled at 10 K/ps", "note": "Over 6 of 7 sites, with a standard error of about 0.17. Hops were searched at 7 sites, which lets a form settle lower.", "r²SCAN": -2.34, "HSE06": -1.85, "DD-PBE0": -1.56, "HISS": -1.86, "HSE06, relaxed": -1.8}], "agreement": {"margin": 0.48, "all methods": {"on_each_member's_sign": {"agree": 2, "disagree": 0}, "on_each_pair's_order": {"agree": 0, "disagree": 0, "too_close_to_tell": 1}}, "HSE06 against r²SCAN": {"on_each_member's_sign": {"agree": 2, "disagree": 0}, "on_each_pair's_order": {"agree": 0, "disagree": 0, "too_close_to_tell": 1}, "mean_difference": 0.495, "mean_absolute_difference_as_percent_of_the_mean_size": 22.7, "mean_absolute_difference_in_changes_between_members_as_percent_of_their_mean_size": null}, "DD-PBE0 against r²SCAN": {"on_each_member's_sign": {"agree": 2, "disagree": 0}, "on_each_pair's_order": {"agree": 0, "disagree": 0, "too_close_to_tell": 1}, "mean_difference": 0.78, "mean_absolute_difference_as_percent_of_the_mean_size": 35.8, "mean_absolute_difference_in_changes_between_members_as_percent_of_their_mean_size": null}, "HISS against r²SCAN": {"on_each_member's_sign": {"agree": 2, "disagree": 0}, "on_each_pair's_order": {"agree": 0, "disagree": 0, "too_close_to_tell": 1}, "mean_difference": 0.49, "mean_absolute_difference_as_percent_of_the_mean_size": 22.5, "mean_absolute_difference_in_changes_between_members_as_percent_of_their_mean_size": null}, "HSE06, relaxed against r²SCAN": {"on_each_member's_sign": {"agree": 2, "disagree": 0}, "on_each_pair's_order": {"agree": 0, "disagree": 0, "too_close_to_tell": 1}, "mean_difference": 0.54, "mean_absolute_difference_as_percent_of_the_mean_size": 24.8, "mean_absolute_difference_in_changes_between_members_as_percent_of_their_mean_size": null}}}, {"quantity": "the mean over sites of the energy of filling the same site's vacancy from ½Cl₂, from charge +2 to +1, with electrons at the conduction edge, in eV", "methods_and_checks": ["Plane-wave PAW DFT in our DFT code, in periodic amorphous cells of about 72 metal atoms that a learned potential quenched and r²SCAN relaxed. r²SCAN found the structures, and the hybrids are single points there. DD-PBE0 has 1/ε∞ of exact exchange, and HISS is a double range-separated hybrid. Each site is an O that was chosen at random, apart from its cell's others. \"HSE06, relaxed\" is no single point, but has each structure converged again in HSE06. At each charge DFT relaxed starting structures about the site. Where a first round of those gave a form of the wanted sort, with an even number of electrons, a learned potential proposed more. The lowest form of that sort was taken, which needn't be the lowest in the cell. Where hops were searched, it then settled, step by step, into any lower minimum that it reaches with its charge kept, either over less than 0.2 eV or, if that minimum is no hop away, by a way no higher than its lowest hop. The film wasn't annealed about it. At +1 it's the ion Cl⁻ at the chosen O's site, or within 2.5 Å of it. At −1, r²SCAN searched for a form that traps two further electrons on metals, of which one lies within 4.2 Å of that site or of the ion. Where there is none, or the level (+1/−1) lies over the conduction edge, it's a shallow donor as far as this search shows, and any such trap is at most metastable. Its starts had the ion at or beside its site, so that form and level are for an ion that has had no time to diffuse away. Parting into a neutral vacancy and a distant ion is often lower, and is estimated apart, where both were calculated. That adds the vacancy's formation energy to that of the added ion that is its cell's lowest in r²SCAN, with no interaction or barrier. Charge 0 wasn't searched, since all three traps of one electron that we tested gave it to the band in a larger cell. A formation energy has the Fermi level at the same method's conduction edge, counts Cl from ½Cl₂ and O from ½O₂ at rest, and has Kumagai and Oba's correction for a charge's images. A level (q/q′) is the Fermi level at which those charges' lowest forms tie. Unless they say otherwise, levels are counted from the same method's conduction edge in the perfect cell, with its atoms at rest, so a positive one is in the band. The valence edge is that cell's highest filled level, and a level under it means that the holes would rather be in the band. Two charges' forms may lie at different places, and what is calculated from both then includes the energy of that move. A site that has no such form, as one that traps nothing, has no value. Two sites that lead to one form count once. The methods share their sites, so they can agree on a difference that is only the sites' scatter. At 30 sites of ten such defects in three compositions, r²SCAN's search was repeated with up to twice the starts and other random shakes. Of their 55 forms, 51 kept their energy within 0.05 eV. The other four differed by 0.3 to 0.5 eV (20 to 35% of r²SCAN's mean gap), two each way, so a search can miss a lower form. The two that fell were among the five traps beside F or Cl, so the level (+1/−1) may well be too high, there by 0.15 eV. In cells four times as large, relaxed again in r²SCAN at the lower cutoff and with no new search, 55 formation energies moved by 0.13 eV, and 39 levels by 0.12 (root mean squares; both about 9% of that gap). Those of charged added O, of two holes and of two trapped electrons moved by up to 0.5. At the same structures, 16 r²SCAN levels differed in VASP by 0.04 eV, and 47 formation energies by 0.08 (root mean squares; 3 and 6% of that gap). At 15 sites this defect's formation energy at +1 was higher there, by 0.13 eV (9%) on average, for a reason that we haven't traced. From each method's conduction edge, 27 two-electron levels of added O, and of N, F or Cl in an O's place, lay on average 0.60 eV higher in r²SCAN than in the RPA with G₀W₀'s edge, and 0.42 higher in HSE06 (20 and 14% of G₀W₀'s gap). DD-PBE0's and HISS's differed from the RPA's by 2 and 4% of it (root mean squares). No energy or level of this defect in an amorphous film was compared with a measurement, so those and their trends with composition are unchecked. In crystals, the enthalpies of making ZnCl₂, GaCl₃ and InCl₃ from their metals' oxides and Cl₂, with O₂ given off, were compared with measured ones, at 298 K and with r²SCAN's harmonic modes. HSE06's were 0.06 eV off for each Cl (a root mean square; 25% of these small enthalpies), within our bar of 0.2 eV, r²SCAN's 28%, DD-PBE0's 24% and HISS's 9%. HSE06's changes between metals were off by 12% of the measured changes, within our bar of 50%. None has dispersion, which would lower these open crystals, so errors may cancel there. HSE06's gap of amorphous InGaZnO₄ is 21% under measured ones, and DD-PBE0's and HISS's are 8 to 9% over."], "members": [{"member": "In:Ga:Zn = 5:1:3, cooled at 10 K/ps", "note": "Over 4 of 6 sites, with a standard error of about 0.53. Those that have it needn't be typical. Hops were searched at 6 sites, which lets a form settle lower.", "r²SCAN": -1.06, "HSE06": -1.03, "DD-PBE0": -1.39, "HISS": -1.79, "HSE06, relaxed": -1.06}, {"member": "In:Ga:Zn = 5:1:6, cooled at 10 K/ps", "note": "Over 6 of 7 sites, with a standard error of about 0.14. Hops were searched at 7 sites, which lets a form settle lower.", "r²SCAN": -1.7, "HSE06": -1.62, "DD-PBE0": -1.98, "HISS": -2.29, "HSE06, relaxed": -1.65}], "agreement": {"margin": 0.74, "all methods": {"on_each_member's_sign": {"agree": 2, "disagree": 0}, "on_each_pair's_order": {"agree": 0, "disagree": 0, "too_close_to_tell": 1}}, "HSE06 against r²SCAN": {"on_each_member's_sign": {"agree": 2, "disagree": 0}, "on_each_pair's_order": {"agree": 0, "disagree": 0, "too_close_to_tell": 1}, "mean_difference": 0.055, "mean_absolute_difference_as_percent_of_the_mean_size": 4.0, "mean_absolute_difference_in_changes_between_members_as_percent_of_their_mean_size": null}, "DD-PBE0 against r²SCAN": {"on_each_member's_sign": {"agree": 2, "disagree": 0}, "on_each_pair's_order": {"agree": 0, "disagree": 0, "too_close_to_tell": 1}, "mean_difference": -0.305, "mean_absolute_difference_as_percent_of_the_mean_size": 22.1, "mean_absolute_difference_in_changes_between_members_as_percent_of_their_mean_size": null}, "HISS against r²SCAN": {"on_each_member's_sign": {"agree": 2, "disagree": 0}, "on_each_pair's_order": {"agree": 0, "disagree": 0, "too_close_to_tell": 1}, "mean_difference": -0.66, "mean_absolute_difference_as_percent_of_the_mean_size": 47.8, "mean_absolute_difference_in_changes_between_members_as_percent_of_their_mean_size": null}, "HSE06, relaxed against r²SCAN": {"on_each_member's_sign": {"agree": 2, "disagree": 0}, "on_each_pair's_order": {"agree": 0, "disagree": 0, "too_close_to_tell": 1}, "mean_difference": 0.025, "mean_absolute_difference_as_percent_of_the_mean_size": 1.8, "mean_absolute_difference_in_changes_between_members_as_percent_of_their_mean_size": null}}}]}